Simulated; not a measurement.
{"formula": "Ti2As", "space_group": "Pnma", "property": "orbital make-up of the electronic states", "method": {"name": "r²SCAN, with Löwdin's projections of the states", "program": "our DFT code", "known_error": "In our tests on 61 crystals, our DFT code and VASP agreed within 0.05 eV on a centre and 1 point on a share nine times in ten, but another choice of orbitals often changes a share by 10 to 60% of itself, and typically moves a centre by 0.1 eV, or by 0.3 for an early metal's d and 0.7 for a metal's p."}, "notes": ["Our DFT code projects the states on free atoms' orbitals, made orthogonal by Löwdin's method, and our own script averages over energy, so counts and shares are approximate.", "A shell's centre is the mean energy of the middle 80% of its filled states, over all its element's atoms, and its marks are the means around their 10% and 90% points. Its count includes its share of the bonds, so a formally empty shell has one too.", "Energies are from the Fermi level, and states are counted down to −17 eV. A shell may have gaps between its marks, so its centre is a mean and needn't be a level. Weight in a distant band can pull a mark far out, and the centre too.", "Densities of states are of both spins, and are converged to about 5%, except beside narrow peaks and in dips. Those at the Fermi level are averaged over about 0.1 eV, so beside a steep edge they take in its tail.", "The rest of the states lies in shells that aren't named, such as most elements' outer s, or in no orbital, as between the atoms. Most metals' empty p shells aren't projected on, so their neighbours' counts and shares take in part of that weight."], "structure": {"cell": {"a": 6.621, "b": 3.521, "c": 8.202}, "sites": [["Ti", "4c", 0.0488, 0.25, 0.17], ["Ti", "4c", 0.1348, 0.25, 0.5627], ["As", "4c", 0.2455, 0.25, 0.8626]], "relaxed_in": "r²SCAN", "starting_structure": "a calculated one from the Open Quantum Materials Database"}, "values": {"filled_shells": {"Ti 3d": {"electrons_per_atom": 3.1, "centre_eV": -1.48, "lower_mark_eV": -4.9, "upper_mark_eV": -0.2}, "As 4s": {"electrons_per_atom": 1.5, "centre_eV": -11.95, "lower_mark_eV": -12.6, "upper_mark_eV": -10.3}, "As 4p": {"electrons_per_atom": 3.9, "centre_eV": -4.12, "lower_mark_eV": -5.6, "upper_mark_eV": -2.6}}, "states_at_the_fermi_level_per_eV_per_atom": 0.78, "mean_states_per_eV_per_atom_in_ranges_from_the_fermi_level": {"−1.5 to 0 eV": 1.09, "−0.3 to 0 eV": 1.03, "0 to 0.3 eV": 0.52, "0 to 1.5 eV": 0.62}, "shares_at_the_fermi_level_percent": {"Ti 3d": 91, "As 4p": 3, "the rest": 6}, "states_at_the_fermi_level_per_eV_per_atom_of_its_element": {"Ti 3d": 1.07, "As 4s": 0.008, "As 4p": 0.065}}, "ground_state": {"method": "r²SCAN", "program": "our DFT code", "energy_above_hull_meV_per_atom": 0, "magnetic_order": "none"}, "notes_on_the_results": {"notes": ["Within 1.5 eV of the Fermi level the density of states, per eV and atom and averaged over about 0.1 eV, is highest (1.61) at −1.20 eV. It stays above half of that from −1.33 to −0.03 eV. Within 1.5 eV of the Fermi level it is lowest (0.33) at the lower end of that range."]}, "run_times": {"this_property": ["Our DFT code, r²SCAN single point with density of states (12 atoms, 300 k-points, 1,520-point k-mesh for the density of states): 41 s on 16 vCPUs (Intel Xeon)."]}}